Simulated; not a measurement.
{"formula": "CrFe3B2", "space_group": "Fmm2", "property": "plasma frequency and Fermi velocity", "method": {"name": "r²SCAN", "program": "The DFT code and BoltzTraP2 26.3.1", "known_error": "In our tests on 28 metals, its plasma frequencies missed the measured ones by 13% in the median and were mostly too high, most of all in the magnets Fe and FeSn, at 1.7 and 2.6 times the measured."}, "notes": ["BoltzTraP2 interpolated the bands from 621 irreducible k-points. The sums over the Fermi surface are at 300 K, without spin–orbit coupling. The plasma frequency is Drude's, unscreened. All electrons are taken to have one mean free path λ, which isn't calculated. Correlations that make electrons heavier are left out.", "These are the figures of the magnetic order that is given, and can change much with that order.", "The remaining notes are on the crystal's structure and ground state.", "r²SCAN puts the magnetic metals Cr, Fe and Co too low in energy beside many of their compounds, so one that has been made can seem unstable, most of all where that element is among its competing phases.", "r²SCAN can give a metal moments that are too large, or that the real one lacks, and can choose the wrong order."], "values": {"plasma_frequency_eV": 3.1, "rms_fermi_velocity_1e5_m_per_s": 2.48, "resistivity_times_mean_free_path_1e-16_ohm_m2": 14.0, "lowest_plasma_frequency_eV": 2.67, "highest_plasma_frequency_eV": 3.49, "resistivity_times_mean_free_path_along_best_axis_1e-16_ohm_m2": 11.6, "resistivity_times_mean_free_path_along_worst_axis_1e-16_ohm_m2": 17.6, "spin_polarisation_of_current_percent": -20}, "structure": {"cell": {"a": 4.225, "b": 7.243, "c": 7.203}, "sites": [["Cr", "4a", 0, 0, 0], ["Fe", "4a", 0, 0, 0.3356], ["Fe", "8c", 0, 0.1675, 0.6688], ["B", "8b", 0.25, 0.25, 0.42]], "relaxed_in": "r²SCAN", "starting_structure": "a calculated one from the Materials Project"}, "ground_state": {"method": "r²SCAN", "program": "dft", "energy_above_hull_meV_per_atom": 95, "magnetic_order": "ferromagnetic"}, "notes_on_the_results": {"notes": ["The plasma frequency is 3.49 eV along a, 3.07 along b and 2.67 along c, with a root mean square of 3.10.", "The resistivity times λ is 11.6 × 10⁻¹⁶ Ω m² along a, 14.1 along b and 17.6 along c, with a harmonic mean of 14.0.", "The mean plasma frequency is 1.96 eV for the majority spin and 2.40 eV for the minority spin, which add in squares. In these sums the two spins have 0.19 and 0.36 states per eV and atom, with root-mean-square velocities of 2.66 and 2.38 × 10⁵ m/s. With one relaxation time, the current's spin polarisation is 20%, in favour of the minority spin."]}, "run_times": {"this_property": ["r²SCAN single point with band energies, 3 runs (6 atoms, 12×12×12 k-mesh, spin-polarised): from 13 s (bands at 320 k-points) to 18 s (bands at 621 k-points) on 16 vCPUs (AMD EPYC), summing to 49 s.", "BoltzTraP2, band interpolation and Boltzmann transport, 2 runs (6 atoms, 10 bands): 7 s (200 irreducible k-points) and 8 s (621 irreducible k-points) on 4 vCPUs (AMD EPYC).", "Together these used 14 vCPU-minutes."]}}